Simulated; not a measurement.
{"formula": "Ga3AlSb4", "space_group": "P-43m", "property": "band gap", "method": {"name": "HSE06, without phonons or spin–orbit coupling, but for the values that name the coupling", "program": "dft", "known_error": "In our tests on 150 semiconductors to which it gave 1 to 4 eV, HSE06 missed the measured gap by 0.3 eV on average, and was up to about 1 eV too narrow in ionic ones."}, "notes": ["The change that spin–orbit coupling makes to the gap is from HSE06 made self-consistent with it.", "In our tests on 16 gaps under 4 eV, HSE06 with the coupling was 0.2 eV narrower than measured on average, and it can be 1 eV narrower in an ionic crystal."], "structure": {"cell": {"a": 6.119}, "sites": [["Ga", "3c", 0, 0.5, 0.5], ["Al", "1a", 0, 0, 0], ["Sb", "4e", 0.2507, 0.2507, 0.2507]], "relaxed_in": "r²SCAN+rVV10", "starting_structure": "an ordered model of a disordered alloy, made by putting other elements into a structure from the Materials Project or the Crystallography Open Database and relaxing it with the learned potential PET-OMat"}, "values": {"band_gap_eV": 1.06, "gap_type": "indirect", "valence_top_at": "Γ", "conduction_bottom_at": "R", "least_direct_gap_eV": 1.1, "least_direct_gap_at": "Γ", "band_gap_with_spin_orbit_eV": 0.82, "least_direct_gap_with_spin_orbit_eV": 0.86}, "ground_state": {"method": "r²SCAN+rVV10", "program": "dft", "energy_above_hull_meV_per_atom": 2, "band_gap_eV": 0.72, "band_gap_with_spin_orbit_eV": 0.5, "magnetic_order": "none"}, "run_times": {"this_property": ["HSE06 single point with band energies, 2 runs (8 atoms): 11 s (3×3×3 k-mesh, bands at 1 k-point) and 36 s (5×5×5 k-mesh, bands at 2 k-points) on 16 vCPUs (AMD EPYC).", "HSE06+SOC single point with band energies (8 atoms, 3×3×3 k-mesh, bands at 1 k-point): 58 s on 16 vCPUs (AMD EPYC).", "Together these used 28 vCPU-minutes."]}}